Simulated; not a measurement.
{"film": "amorphous In–La oxide (In:La = 5:1)", "defect": "one added H", "series": "Added H atoms in amorphous In–La oxide (In:La = 5:1), from site to site", "method": "Plane-wave PAW DFT in our DFT code, at the one k-point (¼, ¼, ¼) and at the film's own fixed lattice. r²SCAN found the structures, with the middle of a smooth cutoff at 330 eV in the searches and then at 540 eV. HSE06, DD-PBE0 and HISS are single points at those structures, at 510 eV. DD-PBE0 has 1/ε∞ = 0.245 of exact exchange, by the film's calculated ε∞, and HISS is a double range-separated hybrid. An even number of electrons was relaxed without spin, and then tested for a lower magnetic state in r²SCAN, but in the hybrids only at saddles with a narrow gap. \"HSE06, relaxed\" is no single point, but has each structure converged again in HSE06. At each charge DFT relaxed starting structures about the site, and for a full shell that stayed there a learned potential proposed more. The lowest form at the site was taken, which needn't be the lowest in the cell. Where hops were searched, it then settled, step by step, into any lower minimum that it reaches with its electrons kept, either over less than 0.2 eV or, if that minimum is no hop away, by a way no higher than its lowest hop. Values are for the settled form unless they say otherwise. H was searched throughout one sphere, of radius 3.5 Å about an O, so its forms lie at different places. At +1 it's a hydroxyl. At −1 it was searched as H⁻ on metal, and separately as a hydroxyl beside two electrons that metals trap within 4.2 Å of the H, and a level takes the lower of those in each method unless it says otherwise. That second search mostly began by drawing two metals together as the O between them made way, or by making room for a lone pair on any Sn, Sb or Ge. It had no learned potential, hops or settling, so how fast its form arises is unknown, and charge 0 wasn't started from it. A formation energy has the Fermi level at the conduction edge, counts O from ½O₂ and H from ½H₂ at rest, and has Kumagai and Oba's correction for a charge's images. A level (q/q′) is the Fermi level at which those charges tie. Levels are counted from the same method's conduction edge in the perfect cell, with its atoms at rest, so a negative one is in the gap and a positive one in the band. That edge is at Γ, from a 2×2×2 mesh. Electrons that spread over more than a quarter of the atoms are the band's, and give no value. Atoms' shares and charges, lengths and harmonic wavenumbers are r²SCAN's. A free energy adds the ideal gas and three modes for each atom that comes or goes, and no other change in the film's vibrations or edges. To see whether the glass itself had relaxed, each full shell's form was undone, with any missing O put back in the best of up to 25 holes. A form one hop away wasn't, and may include such a gain. It's the end of one of the lowest few hops, and others may end lower. A metal counts as bonded to O and to H within 2.65 and 2.45 Å for In and 3.2 and 2.9 Å for La. A bond to O is broken or made if it passes that by 0.15 Å on both sides. Coordinates are in Å from the O, the vacant site, the H or the middle of two H.", "film's_making": "The film is modelled by 6 cubic and periodic cells of 150 atoms, with no surface and no hydrogen of their own. They're fully oxidised (In at +3, La at +3), so no cation dopes them, and they have no carriers. A learned potential cooled each from a melt, at 30 K/ps from 1,900 to 700 K, at no pressure. Its cations began mixed at random, and cells so small can't show whether they would separate. r²SCAN relaxed the cells to zero pressure, though a cube keeps a shear stress, mostly of 1 to 2 GPa, and aged them: it put a vacancy (neutral, and +2) or a proton at each O, or a hydride beside each metal atom, relaxed, undid that and relaxed again, and kept forms that were over 0.04 eV lower with no O–O or metal–metal bond. A wider search can still find lower ones. A sputtered or ALD film isn't made so, and its structure may differ.", "known_errors": "A random sample of defects was repeated, across some tens of amorphous oxides of In or Sn with various other cations. At the same structures, 34 r²SCAN levels differed in VASP by 0.03 eV, and 70 formation energies by 0.05 (root mean squares; 2 and 4% of the gap). From each method's conduction edge, 136 levels lay on average 0.53 eV higher in r²SCAN than in the RPA with G₀W₀'s edge, and 0.38 higher in HSE06 (20 and 14% of G₀W₀'s gap). DD-PBE0's and HISS's differed from the RPA's by 2 and 4% of it (root mean squares), though their gaps are 19 and 23% wider. None of those was a one-electron level, or that of a hydroxyl's own search. At 16 sites in ten oxides with other cations than In, Ga and Zn, about 50% more starts were added to r²SCAN's search for a hydroxyl at −1. Fourteen kept their energy within 0.05 eV. One came out 0.09 eV higher, and one 0.74 lower, which lowers its level by about a third of r²SCAN's gap. The following tests are of the same methods in amorphous In–Ga–Zn oxides. At 34 sites r²SCAN's search was repeated with twice the effort and another seed. Of their 60 forms, 49 kept their energy within 0.05 eV. Seven came out lower, by up to 0.4 eV (about 30% of r²SCAN's gap), and four higher, by up to 0.75. Forms in five compositions were relaxed again in cells eight times as large, in r²SCAN at the lower cutoff and with no new search. Some bare vacancies then gave their electrons to the band, and fell by 0.4 to 1.5 eV (30% of r²SCAN's gap or more), so the small cell can hold forms that a film wouldn't. They were all three neutral ones whose filled level lay within 0.3 eV of the conduction edge, three of 13 from there to 0.7, and seven of nine at +1 within 0.6, but none of 13 deeper forms. With electrons kept at the defect, 39 levels moved by 0.05 eV (root mean square; 4% of that gap), and 81 formation energies by 0.06, but 20 others, in which more than five atoms move over 0.5 Å, by 0.18 (15%). Those tests were made before the hydroxyl was searched at −1. With about twice the starts its energy stayed within 0.05 eV at 17 of 24 sites, fell at six, by up to 0.3 eV (about 25% of r²SCAN's gap), and rose at one, by 0.4. A site then also starts from the whole cell's other minima, which lowered about one in eight, by a median of 0.3 eV and up to 1.2. Others may be missed by as much. In cells eight times as large, 20 forms with two electrons trapped beside one H were relaxed again too. Five of the nine whose filled level lay over r²SCAN's conduction edge or within 0.3 eV of it gave them to the band, but none of 11 deeper ones. With their electrons kept, their levels moved by 0.05 eV (root mean square; 3% of r²SCAN's gap). With the hydroxyl, 13 r²SCAN levels differed in VASP by 0.02 eV (2% of the gap), and 11 lay on average 0.57 eV over the RPA's, HSE06's 0.36 over, DD-PBE0's 0.04 under and HISS's 0.06 over (19, 12, 1 and 2% of G₀W₀'s gap). The correction for images puts its whole charge at the H, which by a model of two point charges lowers its level by about 0.02 eV.", "lab_check": "Nothing that this method gives for defects in this film has been checked against measurements. Against six measured amorphous oxides with Sn or Mg, HSE06's gaps were on average 31% too narrow, and HISS's and DD-PBE0's 12 and 15% off (root mean squares). What follows is of the same method in oxides of In, Ga and Zn alone. We found no measured thermodynamic level or formation energy of this defect in an amorphous film, so those and their trends with composition are unchecked. r²SCAN and HSE06 make H a shallow donor in crystalline ZnO, In₂O₃ and β-Ga₂O₃, as H or muonium is observed to be, while DD-PBE0 and HISS put its (+1/−1) level 0.3 eV under β-Ga₂O₃'s conduction edge. In dense amorphous InGaZnO₄ each method makes the lowest H⁺ stabler than the lowest H⁻ up to the conduction edge, in all eight cells, and in HSE06 no neutral atom was stable at any of 58 sites, as measured carriers and muons imply. A hydroxyl beside two trapped electrons, which was searched after that check, is stabler than the cell's lowest H⁺ at the edge in one of them in DD-PBE0 and HISS, and in none in r²SCAN or HSE06. With no bar set, H⁻'s filled level there (at the 50 or so sites where it stood out from the valence band) was on average 27% shallower in HSE06 than a measured state that grows with H but may be OH's, and 3 to 6% deeper in HISS and DD-PBE0. Five of hydrogen's harmonic wavenumbers in crystalline ZnO and In₂O₃ were 5.3% from measured ones in r²SCAN (root mean square, with the stretches' anharmonicity taken out), which just misses our bar of 5%. HSE06's gap of amorphous InGaZnO₄ is 21% under measured ones, and DD-PBE0's and HISS's are 8 to 9% over.", "cell": {"atoms": "In50 La10 O90", "side_Å": 12.79, "film's_density_g/cm³": 6.82}, "site": "cell 5, site 84, an O that was chosen at random, apart from its cell's others", "cell's_gap_eV": {"r²SCAN": 1.55, "HSE06": 2.46, "DD-PBE0": 3.11, "HISS": 3.3, "HSE06, relaxed": 2.57}, "calculated_static_permittivity_in_the_correction": 17.0, "charges": [{"charge": "+1", "starting_structures": "54, of which 11 went to another place or bonding", "hydrogen_is": "a hydroxyl", "hydrogen": [{"nearest_O_Å": 1.008, "next_O_Å": 1.58, "between_those_O_Å": 2.57, "nearest_O's_metals": "In at 2.10 Å (5 O), In at 2.29 Å (6 O), La at 2.63 Å (8 O)", "Bader_charge_e": 0.62}], "from_the_chosen_site_Å": 1.0, "film's_change": {"furthest_move": "O by 1.76 Å", "move_over_0.5_Å": "6 O and 1 In", "bonds_broken": "3 In–O and 3 La–O", "bonds_made": "1 In–O and 3 La–O"}, "atoms_within_3.5_Å_xyz": "H 0.00 0.00 0.00; O -1.00 -0.02 0.15; O 1.51 0.41 -0.26; In -1.54 -1.90 0.94; In 0.81 2.49 -0.13; In -1.82 0.29 -1.96; O -0.20 -0.97 -2.52; O 0.01 1.86 -2.05; In 1.43 0.32 -2.44; In 2.47 -0.06 1.51; O 0.04 -3.00 -0.10; O 1.55 1.52 2.58; La -2.57 1.70 1.37; O -0.76 3.20 1.04", "H's_wavenumbers_cm⁻¹": [2833, 1221, 1052], "formation_energy_eV": {"r²SCAN": -0.91, "HSE06": -1.1, "DD-PBE0": -0.79, "HISS": -1.09, "HSE06, relaxed": -1.07}, "of_which_the_images'_correction_in_r²SCAN_eV": 0.09}, {"charge": "0", "searched_without": "any start from the hydroxyl beside trapped electrons, which with one electron may be a form too, and the lowest", "starting_structures": "2, of which 1 trapped their charge elsewhere in the film and 1 gave electrons to the conduction band", "no_form": "r²SCAN found none here, and the hybrids weren't tried."}, {"charge": "−1", "searched_as": "H⁻ on metal", "starting_structures": "45, of which 9 went to another place or bonding and 9 gave electrons to the conduction band", "hydrogen_is": "H on metal", "hydrogen": [{"nearest_O_Å": 2.739, "its_metals": "In at 1.80 Å (4 O), In at 2.22 Å (4 O)", "Bader_charge_e": -0.44}], "from_the_chosen_site_Å": 2.81, "film's_change": {"furthest_move": "O by 1.82 Å", "move_over_0.5_Å": "6 O", "bonds_broken": "4 In–O and 1 La–O", "bonds_made": "4 In–O and 2 La–O"}, "atoms_within_3.5_Å_xyz": "H 0.00 0.00 0.00; In 0.38 0.02 1.76; In -0.28 0.42 -2.16; O 0.81 2.57 0.50; O 2.14 -1.47 0.87; O 1.69 -0.10 -2.21; In -1.25 2.51 0.46; O -2.76 0.29 0.59; O -1.63 1.89 -1.57; O -1.88 -0.89 -2.12; La 2.95 0.58 -0.34; O -0.69 1.68 2.63; O 0.15 -1.80 2.69; O -1.75 -2.89 0.24; La 0.64 -3.32 0.91", "H's_wavenumbers_cm⁻¹": [1497, 663, 585], "formation_energy_eV": {"r²SCAN": 1.03, "HSE06": 0.96, "DD-PBE0": 0.65, "HISS": 0.62, "HSE06, relaxed": 0.93}, "of_which_the_images'_correction_in_r²SCAN_eV": 0.06, "a_lower_form_one_hop_away": {"hop": "H moves among the metals", "barrier_in_r²SCAN_eV": 0.34, "formation_energy_eV": {"r²SCAN": 0.68, "HSE06": 0.57, "DD-PBE0": 0.27, "HISS": 0.2}}}, {"charge": "−1", "searched_as": "a hydroxyl beside two trapped electrons", "starting_structures": "85, of which 12 went to another place or bonding, 31 gave electrons to the conduction band and 8 trapped their charge elsewhere in the film", "hydrogen_is": "a hydroxyl", "hydrogen": [{"nearest_O_Å": 0.975, "next_O_Å": 2.03, "between_those_O_Å": 2.98, "nearest_O's_metals": "In at 2.12 Å (6 O), In at 2.32 Å (6 O), La at 2.74 Å (9 O)", "Bader_charge_e": 0.58}], "trapped_electrons": {"of_the_highest_filled_level": "In with 5 O has 16% (and gains 0.49 e), In with 6 O has 15% (and gains 0.47 e)", "closest_of_those_metals": "In–In at 2.86 Å, against 3.44 in the perfect film"}, "from_the_chosen_site_Å": 1.03, "film's_change": {"furthest_move": "O by 0.80 Å", "move_over_0.5_Å": "2 O and 1 In", "bonds_broken": "2 In–O and 1 La–O", "bonds_made": "1 In–O"}, "atoms_within_3.5_Å_xyz": "H 0.00 0.00 0.00; O -0.95 -0.06 0.19; O 1.92 0.56 -0.31; In -1.38 -1.94 1.07; O 0.05 1.80 -1.92; In -1.75 0.24 -1.96; O -0.12 -1.00 -2.47; In 2.16 -0.17 1.62; In 0.93 2.59 0.05; In 1.49 0.34 -2.43; O 1.12 -1.92 1.90; O 1.15 1.53 2.41; O -0.13 -3.16 -0.26; O -0.91 3.19 1.00; La -2.74 1.67 1.34", "H's_wavenumbers_cm⁻¹": [3530, 994, 789], "trapped_electrons'_Kohn–Sham_level_eV": {"r²SCAN": -0.21, "HSE06": -0.66, "DD-PBE0": -1.28, "HISS": -1.06}, "formation_energy_eV": {"r²SCAN": 0.45, "HSE06": 0.23, "DD-PBE0": -0.06, "HISS": 0.02}, "of_which_the_images'_correction_in_r²SCAN_eV": 0.05, "to_add_for_a_free_energy_eV": {"for its H, against 0.05 bar of H₂": {"100 °C": 0.45}}, "relaxed_at_+1,_in_r²SCAN_at_the_lower_cutoff": {"over_the_form_given_at_+1_eV": 0.33, "film's_furthest_atom_from_its_first_place_Å": 0.55}}], "level_(+1/−1)_from_the_conduction_edge_eV": {"r²SCAN": 0.68, "HSE06": 0.67, "DD-PBE0": 0.36, "HISS": 0.55}, "that_level_with_each_form_at_−1_eV": {"searched as H⁻ on metal": {"r²SCAN": 0.97, "HSE06": 1.03, "DD-PBE0": 0.72, "HISS": 0.85, "HSE06, relaxed": 1.0}, "searched as a hydroxyl beside two trapped electrons": {"r²SCAN": 0.68, "HSE06": 0.67, "DD-PBE0": 0.36, "HISS": 0.55}}, "that_level_with_the_lower_forms_one_hop_away_eV": {"r²SCAN": 0.68, "HSE06": 0.67, "DD-PBE0": 0.36, "HISS": 0.55}, "stable_charge_at_the_conduction_edge,_before_any_hop": {"r²SCAN": "+1", "HSE06": "+1", "DD-PBE0": "+1", "HISS": "+1"}, "those_methods_agree_on_it": true, "notes": ["At charge +1, the film doesn't go back once the defect is undone, but in r²SCAN stays 0.22 eV over where it began.", "HSE06's relaxation of the perfect film moved an atom by 0.6 Å, so its formation energies may include a change of the film's own.", "In the second form at −1, in r²SCAN, the highest filled level lies over the conduction edge or within 0.3 eV of it, so in a larger cell the band may take its electrons.", "In the second form at −1, relaxing in HSE06 led to another structure, with a move of 1.0 Å, so that has no value."], "note_on_the_runs": "A run of rough relaxations has up to four, with the time of all and the steps of the longest.", "run_times": ["rough r²SCAN relaxations of a search, in our DFT code, 55 runs (150 to 151 atoms): 78 to 1,814 s each on 4 vCPUs (AMD EPYC, Intel Xeon).", "relaxations with a learned potential, and not DFT, 2 runs (151 atoms): 6 s each on one shared H100.", "r²SCAN relaxation and single point, in our DFT code, 6 runs (150 to 151 atoms): 154 to 473 s each on 8 vCPUs (AMD EPYC, Intel Xeon).", "single points in HSE06, DD-PBE0, HISS, with the search for lower states, in our DFT code, 4 runs (150 to 151 atoms): 531 to 1,526 s each on 16 vCPUs (AMD EPYC, Intel Xeon).", "HSE06 relaxation and single point, in our DFT code, 4 runs (150 to 151 atoms): 410 to 1,825 s each on 16 vCPUs (AMD EPYC, Intel Xeon).", "r²SCAN force constants by finite differences, in our DFT code, 3 runs (151 atoms): 220 to 403 s each on 8 vCPUs (AMD EPYC, Intel Xeon).", "the molecule H₂ in each method, in our DFT code (2 atoms): 108 s on 8 vCPUs (AMD EPYC 9755).", "single points in r²SCAN, HSE06, DD-PBE0, HISS, with the search for lower states, in our DFT code (150 atoms): 6,931 s on 32 vCPUs (Intel Xeon).", "single points in HSE06, with the search for lower states, in our DFT code (150 atoms): 34 s on one H100."]}